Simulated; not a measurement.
{"formula": "La2Co", "space_group": "C2/m", "property": "plasma frequency and Fermi velocity", "method": {"name": "r²SCAN", "program": "The DFT code and BoltzTraP2 26.3.1", "known_error": "In our tests on 28 metals, its plasma frequencies missed the measured ones by 13% in the median and were mostly too high, most of all in the magnets Fe and FeSn, at 1.7 and 2.6 times the measured."}, "notes": ["BoltzTraP2 interpolated the bands from 913 irreducible k-points. The sums over the Fermi surface are at 300 K, without spin–orbit coupling. The plasma frequency is Drude's, unscreened. All electrons are taken to have one mean free path λ, which isn't calculated. Correlations that make electrons heavier are left out.", "The remaining notes are on the crystal's structure and ground state.", "r²SCAN puts the magnetic metals Cr, Fe and Co too low in energy beside many of their compounds, so one that has been made can seem unstable, most of all where that element is among its competing phases."], "caution": "The crystal's structure or ground state is in some doubt; see the notes after the results.", "values": {"plasma_frequency_eV": 2.75, "rms_fermi_velocity_1e5_m_per_s": 3.61, "resistivity_times_mean_free_path_1e-16_ohm_m2": 25.1, "lowest_plasma_frequency_eV": 1.78, "highest_plasma_frequency_eV": 3.42, "resistivity_times_mean_free_path_along_best_axis_1e-16_ohm_m2": 17.8, "resistivity_times_mean_free_path_along_worst_axis_1e-16_ohm_m2": 50.7}, "structure": {"cell": {"a": 13.528, "b": 3.846, "c": 8.865, "beta": 131.97}, "sites": [["La", "4i", 0.0596, 0, 0.2624], ["La", "4i", 0.285, 0, 0.2117], ["Co", "4i", 0.4102, 0, 1.0107]], "relaxed_in": "r²SCAN", "starting_structure": "a calculated one from the Alexandria database"}, "ground_state": {"method": "r²SCAN", "program": "dft", "energy_above_hull_meV_per_atom": 59, "magnetic_order": "none"}, "notes_on_the_results": {"notes": ["The plasma frequency is 3.42 eV along b, 2.80 at 16° from the normal to the ab plane and 1.78 at 16° from a, with a root mean square of 2.75. On their own k-mesh, these sums have 0.64 states per eV and atom at the Fermi level.", "The resistivity times λ is 17.8 × 10⁻¹⁶ Ω m² along b, 22.8 at 15° from the normal to the ab plane and 50.7 at 15° from a, with a harmonic mean of 25.1.", "The remaining notes are on the crystal's structure and ground state.", "The crystal's relaxation moved far from the starting structure.", "Another structure of this formula, one from Alexandria in space group Pnma, lies 29 meV per atom below the crystal."]}, "run_times": {"this_property": ["r²SCAN single point with band energies, 5 runs (6 atoms, 300 k-points): from 11 s (bands at 119 k-points) to 18 s (bands at 348 k-points) on 16 vCPUs (Intel Xeon), summing to 75 s.", "BoltzTraP2, band interpolation and Boltzmann transport, 3 runs (6 atoms, 4 bands): from 4 s (119 irreducible k-points) to 4 s (913 irreducible k-points) on 4 vCPUs (AMD EPYC), summing to 12 s.", "Together these used 21 vCPU-minutes."]}}